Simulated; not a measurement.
{"formula": "BaLaCu2As2", "space_group": "P-3m1", "property": "plasma frequency and Fermi velocity", "method": {"name": "r²SCAN", "program": "The DFT code and BoltzTraP2 26.3.1", "known_error": "In our tests on 28 metals, its plasma frequencies missed the measured ones by 13% in the median and were mostly too high, most of all in the magnets Fe and FeSn, at 1.7 and 2.6 times the measured."}, "notes": ["BoltzTraP2 interpolated the bands from 449 irreducible k-points. The sums over the Fermi surface are at 300 K, without spin–orbit coupling. The plasma frequency is Drude's, unscreened. All electrons are taken to have one mean free path λ, which isn't calculated. Correlations that make electrons heavier are left out."], "structure": {"cell": {"a": 4.224, "c": 9.02}, "sites": [["Ba", "1a", 0, 0, 0], ["La", "1b", 0, 0, 0.5], ["Cu", "2d", "1/3", "2/3", 0.2775], ["As", "2d", "1/3", "2/3", 0.7351]], "relaxed_in": "r²SCAN", "starting_structure": "a calculated one from the Alexandria database"}, "values": {"plasma_frequency_eV": 2.34, "rms_fermi_velocity_1e5_m_per_s": 2.89, "resistivity_times_mean_free_path_1e-16_ohm_m2": 28.3, "lowest_plasma_frequency_eV": 0.69, "highest_plasma_frequency_eV": 2.82, "resistivity_times_mean_free_path_along_best_axis_1e-16_ohm_m2": 19.7, "resistivity_times_mean_free_path_along_worst_axis_1e-16_ohm_m2": 212}, "ground_state": {"method": "r²SCAN", "program": "dft", "energy_above_hull_meV_per_atom": 82, "magnetic_order": "none"}, "notes_on_the_results": {"notes": ["The plasma frequency is 2.82 eV in the ab plane and 0.69 along c, with a root mean square of 2.34. On their own k-mesh, these sums have 0.58 states per eV and atom at the Fermi level.", "The resistivity times λ is 19.7 × 10⁻¹⁶ Ω m² in the ab plane and 212 along c, with a harmonic mean of 28.3."]}, "run_times": {"this_property": ["r²SCAN single point with band energies, 2 runs (6 atoms, 405 k-points): 15 s (bands at 68 k-points) and 17 s (bands at 198 k-points) on 4 vCPUs (AMD EPYC).", "r²SCAN single point with band energies, 3 runs (6 atoms, 405 k-points): from 8 s to 10 s (both of those: bands at 320 k-points) on 16 vCPUs (AMD EPYC), summing to 28 s.", "BoltzTraP2, band interpolation and Boltzmann transport, 3 runs (6 atoms, 4 bands): from 4 s (68 irreducible k-points) to 5 s (449 irreducible k-points) on 4 vCPUs (AMD EPYC), summing to 13 s.", "Together these used 10 vCPU-minutes."]}}